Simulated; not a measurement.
{"formula": "CuInGa4Se8", "space_group": "P-42m", "property": "band gap", "method": {"name": "HSE06, without phonons or spin–orbit coupling, but for the values that name the coupling", "program": "dft", "known_error": "In our tests on 80 compounds of Cu or Ag, HSE06 missed the measured gap by 0.35 eV on average, and was usually too narrow."}, "structure": {"cell": {"a": 5.459, "c": 11.344}, "sites": [["Cu", "1a", 0, 0, 0], ["In", "1b", 0.5, 0.5, 0.5], ["Ga", "4m", 0, 0.5, 0.2376], ["Se", "4n", 0.2212, 0.2212, 0.3729], ["Se", "4n", 0.2634, 0.2634, 0.8862]], "relaxed_in": "r²SCAN+rVV10", "starting_structure": "a calculated one, made by putting other elements into a structure from the Materials Project or the Crystallography Open Database and relaxing it with the learned potential PET-OMat"}, "values": {"band_gap_eV": 1.4, "gap_type": "indirect", "valence_top_at": "A", "conduction_bottom_at": "Γ", "least_direct_gap_eV": 1.46, "least_direct_gap_at": "Γ", "band_gap_with_spin_orbit_eV": 1.39}, "ground_state": {"method": "r²SCAN+rVV10", "program": "dft", "energy_above_hull_meV_per_atom": 8, "band_gap_eV": 0.73, "magnetic_order": "none"}, "notes_on_the_results": {"notes": ["The gap with spin–orbit coupling is HSE06's, less the 0.01 eV that the coupling takes from the gap in r²SCAN on this structure."]}, "run_times": {"this_property": ["HSE06 single point with band energies (14 atoms, 75 k-points, bands at 4 k-points): 46 s on 16 vCPUs (AMD EPYC).", "r²SCAN single point, 2 runs (14 atoms): 15 s (32 k-points) and 29 s (128 k-points) on 4 vCPUs (AMD EPYC).", "r²SCAN single point with band energies (14 atoms, 64 k-points, bands at 63 k-points): 17 s on 16 vCPUs (AMD EPYC).", "r²SCAN single point with band energies (14 atoms, 64 k-points, bands at 20 k-points): 17 s on 4 vCPUs (AMD EPYC).", "r²SCAN+SOC single point with band energies (14 atoms, 75 k-points, with a search for the band edges over many further k-points): 90 s on 16 vCPUs (AMD EPYC).", "Together these used 45 vCPU-minutes.", "Of these, the runs added for a study of the band edges with spin–orbit coupling (methods run: r²SCAN, r²SCAN+SOC) used 33 vCPU-minutes.", "A calculation may also rest on runs that weren't added for it."]}}